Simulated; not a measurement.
{"formula": "Mg3Nb6O11", "space_group": "P-3m1", "property": "Seebeck coefficient against doping and temperature", "of": {"carriers": "holes"}, "method": {"name": "Boltzmann equation at a constant relaxation time, on r²SCAN's bands with spin–orbit coupling", "program": "The DFT code and BoltzTraP2 26.3.1", "known_error": "In our tests on 18 doped crystals with gaps under 1 eV in r²SCAN, it missed 76 measured coefficients by 24 μV/K in the median, and nine in ten by under 100."}, "notes": ["BoltzTraP2 interpolated the bands from 107 k-points that symmetry leaves distinct, and misses further points near the edges by about 1 meV.", "The undoped values hang on the gap, and the coefficient above all on the assumption that electrons and holes have the same relaxation time. At 300 K they hold only for a perfect crystal, since a real one's defects can outnumber so few carriers.", "Each mass is that of one parabolic band with as many holes and the same conductivity or Seebeck coefficient. Those are of the holes alone, and count the undoped crystal's own among them.", "The values without an axis are for grains of all orientations side by side.", "While one sign of carrier conducts, the coefficient depends on how the relaxation time changes with energy, and not on its length. The second set of values has scattering in proportion to the density of states, which in doped crystals missed measurements by more, nearly always falling short, and sometimes had the wrong sign.", "Doping only moves the Fermi level in the static crystal's bands, which is crude at 10²¹ per cm³. Phonon drag and polarons are left out, and whether the crystal can be so doped or so heated isn't calculated."], "caution": "Some of these results are doubtful; see the notes after them.", "structure": {"cell": {"a": 6.049, "c": 7.467}, "sites": [["Mg", "1a", 0, 0, 0], ["Mg", "2d", "1/3", "2/3", 0.0764], ["Nb", "6i", 0.1544, 0.8456, 0.653], ["O", "2d", "1/3", "2/3", 0.8124], ["O", "3f", 0.5, 0, 0.5], ["O", "6i", 0.1559, 0.8441, 0.1733]], "relaxed_in": "r²SCAN", "starting_structure": "a measured one from the Crystallography Open Database"}, "values": {"net_doping_per_cm3": [1e+18, 1e+19, 1e+20, 1e+21], "seebeck_coefficient_microvolt_per_K": {"300 K": [608, 412, 230, 96], "600 K": [-27, 363, 336, 164], "900 K": [-43, 6, 280, 204]}, "seebeck_coefficient_with_scattering_by_density_of_states_microvolt_per_K": {"300 K": [515, 319, 140, 47], "600 K": [-32, 294, 247, 101], "900 K": [-99, -58, 196, 143]}, "seebeck_coefficient_by_axis_microvolt_per_K": {"a": {"300 K": [614, 418, 236, 102], "600 K": [73, 409, 344, 170], "900 K": [34, 84, 312, 208]}, "c": {"300 K": [581, 385, 198, 51], "600 K": [-329, 114, 278, 109], "900 K": [-281, -258, 53, 150]}}, "conductivity_over_relaxation_time_1e18_per_ohm_m_s": {"300 K": [0.013, 0.13, 1.3, 11], "600 K": [0.096, 0.14, 1.1, 9.9], "900 K": [0.77, 0.76, 1.2, 9.1]}, "conductivity_over_relaxation_time_by_axis_1e18_per_ohm_m_s": {"a": {"300 K": [0.016, 0.16, 1.6, 14], "600 K": [0.11, 0.18, 1.4, 13], "900 K": [0.87, 0.89, 1.6, 13]}, "c": {"300 K": [0.007, 0.069, 0.64, 3.5], "600 K": [0.072, 0.066, 0.4, 2.7], "900 K": [0.56, 0.52, 0.44, 2.2]}}, "undoped_seebeck_coefficient_microvolt_per_K": {"300 K": -212, "600 K": -98, "900 K": -48}, "undoped_seebeck_coefficient_with_scattering_by_density_of_states_microvolt_per_K": {"300 K": -39, "600 K": -93, "900 K": -104}, "undoped_seebeck_coefficient_by_axis_microvolt_per_K": {"a": {"300 K": -98, "600 K": 1, "900 K": 28}, "c": {"300 K": -515, "600 K": -371, "900 K": -283}}, "undoped_conductivity_over_relaxation_time_1e18_per_ohm_m_s": {"300 K": 0.00035, "600 K": 0.098, "900 K": 0.77}, "undoped_conductivity_over_relaxation_time_by_axis_1e18_per_ohm_m_s": {"a": {"300 K": 0.00038, "600 K": 0.11, "900 K": 0.87}, "c": {"300 K": 0.00029, "600 K": 0.078, "900 K": 0.57}}, "undoped_carriers_of_each_sign_per_cm3": {"300 K": 1e+16, "600 K": 3.6e+18, "900 K": 3.4e+19}, "fermi_level_below_the_valence_band_top_eV": {"300 K": [-0.11, -0.05, 0.02, 0.12], "600 K": [-0.22, -0.17, -0.05, 0.09], "900 K": [-0.23, -0.22, -0.14, 0.05]}, "conductivity_mass_in_electron_masses": {"300 K": [2.1, 2.1, 2.2, 2.6], "600 K": [2.6, 2.6, 2.6, 2.9], "900 K": [2.9, 2.9, 2.9, 3.1]}, "seebeck_mass_in_electron_masses": {"300 K": [2.4, 2.5, 2.7, 3.4], "600 K": [3.1, 3.2, 3.2, 3.5], "900 K": [3.3, 3.3, 3.3, 3.3]}, "highest_power_factor_over_relaxation_time_1e10_W_per_m_K2_s": {"300 K": 10, "600 K": 27, "900 K": 38}, "doping_at_that_power_factor_per_cm3": {"300 K": 7e+20, "600 K": 1e+21, "900 K": 1e+21}, "seebeck_coefficient_at_that_power_factor_microvolt_per_K": {"300 K": 111, "600 K": 164, "900 K": 204}, "gap_of_these_bands_eV": 0.47}, "ground_state": {"method": "r²SCAN", "program": "dft", "energy_above_hull_meV_per_atom": 0, "magnetic_order": "none"}, "notes_on_the_results": {"notes": ["The undoped crystal's own electrons and holes change the coefficient by 10 μV/K or more up to 10¹⁹ per cm³ at 600 K and up to 10²⁰ at 900 K, and the second set's often at heavier doping and lower temperature too. Those values, of which some even have their sign reversed, hang on the gap, and on giving electrons and holes the same relaxation time. r²SCAN usually makes a gap too narrow. HSE06 gives these bands a gap of 1.20 eV.", "The bands have a gap of 0.47 eV, against a gap of 0.50 eV without spin–orbit coupling.", "Within 0.3 eV of their top, the valence bands have maxima at Γ (one valley), at Γ (one valley, 0.06 eV lower) and at Γ (one valley, 0.24 eV lower).", "The highest power factor is sought among the dopings of 10¹⁷ to 10²¹ per cm³ that give the coefficient the carriers' own sign, and leave the Fermi level within 0.5 eV of the gap. At 600 and 900 K it is still rising at one of those limits.", "The remaining notes are on the crystal's structure and ground state.", "At its size, the gap in r²SCAN is typically 20 to 40% too narrow, by our tests, and can be under half the real one."]}, "run_times": {"this_property": ["r²SCAN+SOC single point with band energies, 3 runs (20 atoms, 100 k-points): from 23 s (bands at 5 k-points) to 3.0 min (bands at 118 k-points) on 16 vCPUs, summing to 5.2 min.", "BoltzTraP2, band interpolation and Boltzmann transport (20 atoms, 7 bands, 107 irreducible k-points): 3 s on 4 vCPUs (Intel Xeon).", "BoltzTraP2, band interpolation and search for valleys (20 atoms, 7 bands, 107 irreducible k-points): 2 s on 4 vCPUs (Intel Xeon).", "Together these used 83 vCPU-minutes."]}}